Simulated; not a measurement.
{"formula": "Rb3K3Te2S4", "space_group": "P-62m", "property": "refractive index and optical absorption", "method": {"name": "r²SCAN+rVV10 by independent particles, moved to HSE06's gap, without excitons, local fields, phonons or spin–orbit coupling", "program": "dft", "known_error": "In our tests on 54 crystals with direct gaps over 1.2 eV, it missed the refractive index measured below the gap by 3% on average, while Abbe numbers were about a quarter too high, and absorption near the edge was often only half the measured."}, "notes": ["Local fields, which are strong in a molecule or a molecular ion, would lower the index most along its bonds, and can halve the birefringence. If p, d or f levels of Te form a band edge, spin–orbit coupling mixes them, which can brighten a weak or forbidden transition, though not one that parity forbids, and can shrink the spread between polarisations.", "The onsets share the error of HSE06's gap. In our tests on 150 semiconductors to which it gave 1 to 4 eV, HSE06 missed the measured gap by 0.3 eV on average, and was up to about 1 eV too narrow in ionic ones.", "The remaining notes are on the crystal's structure and ground state.", "Without spin–orbit coupling, a narrow gap in r²SCAN+rVV10 of a compound of Sb, Te, Hg or Tl can be too wide as well as too narrow.", "With spin–orbit coupling a gap in r²SCAN+rVV10 is usually too narrow, so it needn't be nearer the real one than the gap without."], "caution": "Some of these results are doubtful; see the notes after them.", "structure": {"cell": {"a": 8.91, "c": 6.272}, "sites": [["Rb", "3f", 0.382, 0, 0], ["K", "3g", 0.6614, 0, 0.5], ["Te", "2e", 0, 0, 0.2218], ["S", "4h", "1/3", "2/3", 0.3293]], "relaxed_in": "r²SCAN+rVV10", "starting_structure": "a calculated one from the Open Quantum Materials Database"}, "values": {"refractive_index_at_long_wavelengths": 1.96, "electronic_permittivity": 3.86, "refractive_index_at_589_nm": 2.13, "refractive_index_at_589_nm_by_polarisation": {"across c": 1.83, "along c": 2.63}, "birefringence_at_long_wavelengths": 0.534, "birefringence_at_589_nm": 0.804, "abbe_number": null, "onset_of_direct_absorption_at_1_per_μm_eV": 2.94, "onset_above_band_gap_eV": 1.74, "onset_of_direct_absorption_at_10_per_μm_eV": 2.97, "direct_absorption_at_589_nm_per_μm": 0.4, "efficiency_of_an_ideal_solar_cell_0.5_μm_thick_by_direct_absorption_percent": 3.7}, "ground_state": {"method": "r²SCAN+rVV10", "program": "dft", "energy_above_hull_meV_per_atom": 30, "magnetic_order": "none"}, "notes_on_the_results": {"notes": ["Every transition is moved up by 0.63 eV, which makes the least direct gap 1.73 eV, as in HSE06. The band gap in HSE06 is 1.20 eV, and without phonons nothing is absorbed between the two.", "The transition across r²SCAN+rVV10's least direct gap, at A, is forbidden or nearly so: its Kane energy 2|p|²/m is under 0.01 eV. The first transition at that point whose mean Kane energy is 1 eV or more lies 1.26 eV higher.", "Direct absorption that is under 1 per μm, but can still matter in a thick piece, begins at the least direct gap of 1.73 eV.", "Some polarisation reaches 1 per μm at 2.75 eV, and at 2.94 eV all of them do, a spread of 0.19 eV. By axis, it is first reached at 2.75 eV across c and 2.94 eV along c.", "Up to 9 eV, the mean ε₂, smoothed by 0.1 eV, has peaks of 5.7 at 3.1 eV and 6.7 at 6.6 eV.", "Light of 589 nm lies above the direct gap, so the index there is the real part of a complex one, which we haven't tested and which can change fast with the wavelength. The mean index rises by 0.2181 from 656 to 486 nm, for an Abbe number of 5.2, which doesn't count, since the crystal absorbs at or near those wavelengths.", "Sunlight (AM1.5G) offers 39.9 mA/cm² above the band gap of 1.20 eV, of which a film 500 nm thick on a mirror, with no reflection at its front, absorbs 4.7 by direct transitions. With only the radiative loss of a perfect absorber with that gap, a film's efficiency would be 3.7%. With so indirect a gap a real film also absorbs with a phonon's help, as silicon does, and could be far more efficient.", "Spin–orbit coupling, which is left out, narrows the band gap by 0.21 eV, but hardly changes the least direct one."]}, "run_times": {"this_property": ["HSE06 single point with band energies (12 atoms, 45 k-points, bands at 4 k-points): 25 s on 16 vCPUs (AMD EPYC).", "r²SCAN+rVV10 single point with independent-particle optics (12 atoms, 96 k-points, 129 bands, k·p interpolation between the k-points): 2.2 min on 4 vCPUs (Intel Xeon).", "r²SCAN+rVV10 single point with independent-particle optics (12 atoms, 96 k-points, 1 k-point for the optics, 21 empty bands): 45 s on 4 vCPUs (Intel Xeon).", "Together these used 18 vCPU-minutes."]}}